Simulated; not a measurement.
{"formula": "SrYIr4", "space_group": "F-43m", "property": "Bader charges", "method": {"name": "r²SCAN, with Bader's analysis of the density", "program": "our DFT code", "known_error": "In our tests on over 100 crystals, our DFT code's and VASP's mean charges of an element differed by 0.01 e in the median, and by about 0.3 e at most, in perchlorates, where our DFT code's match a calculation with all the electrons."}, "notes": ["A Bader charge is not an oxidation state: in a salt it's usually smaller, and in an alloy it also counts how the atoms share the space.", "Our own script averages the atoms' charges, and gives any maximum of the density on a bond between two like atoms of a non-metal or metalloid to those atoms.", "Electrons between the atoms, as in an electride, count as an atom's unless the density has a maximum there.", "The values leave out spin–orbit coupling."], "structure": {"cell": {"a": 7.613}, "sites": [["Sr", "4a", 0, 0, 0], ["Y", "4c", 0.25, 0.25, 0.25], ["Ir", "16e", 0.6249, 0.6249, 0.6249]], "relaxed_in": "r²SCAN", "starting_structure": "a calculated one from the Alexandria database"}, "values": {"mean_charges_e": {"Sr": 1.29, "Y": 1.79, "Ir": -0.77}, "mean_basin_volumes_Å3": {"Sr": 15.2, "Y": 14.3, "Ir": 20.2}}, "ground_state": {"method": "r²SCAN", "program": "our DFT code", "energy_above_hull_meV_per_atom": 40, "magnetic_order": "none"}, "run_times": {"this_property": ["Our DFT code, r²SCAN single point with Bader charges (6 atoms, 9×9×9 k-mesh): 12 s on 4 vCPUs (AMD EPYC)."]}}